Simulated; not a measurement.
{"formula": "Co3Sn2S2", "space_group": "R-3m", "property": "a calculation that gave no result", "of": "the elastic constants, and the bulk, shear and Young's moduli, in a hybrid", "method": {"name": "small strains in a hybrid, starting from the crystal as relaxed in r²SCAN0", "program": "dft", "in_general": "The crystal is strained slightly along each independent direction, in the hybrid that relaxed it and its own magnetic order. Each cell's atoms are relaxed on a coarse k-mesh, and r²SCAN's change of stress on a fine one corrects for that, except in a magnetic or correlated insulator, or where a strain nearly closes r²SCAN's gap. The moduli are Hill's means at 0 K. The DFT code relaxes the crystal and each strained cell's atoms, and gives the stresses. Our own scripts combine them and fit the constants."}, "notes": ["Its times may leave out other runs that it had begun."], "structure": {"cell": {"a": 5.477, "c": 13.372}, "sites": [["Co", "9d", 0.5, 0, 0.5], ["Sn", "3a", 0, 0, 0], ["Sn", "3b", 0, 0, 0.5], ["S", "6c", 0, 0, 0.2848]], "relaxed_in": "r²SCAN0", "starting_structure": "a measured one from the Crystallography Open Database"}, "notes_on_the_results": {"notes": ["The electrons did not reach self-consistency."]}, "run_times": {"this_calculation": ["r²SCAN relaxation in a fixed cell for the elastic constants, 10 runs (7 atoms, 13×13×13 k-mesh, spin-polarised): from 2.1 min to 17 min (both of those: 5 steps) on 16 vCPUs, summing to 86 min.", "r²SCAN relaxation in a fixed cell for the elastic constants, with its SCF unconverged, 2 runs (7 atoms, 13×13×13 k-mesh, spin-polarised): 5.2 to 12 min each on 16 vCPUs (Intel Xeon).", "r²SCAN0 relaxation in a fixed cell for the elastic constants (7 atoms, 5×5×5 k-mesh, spin-polarised, 3 steps): 4.0 min on 16 vCPUs (AMD EPYC).", "r²SCAN0 relaxation in a fixed cell for the elastic constants, with its SCF unconverged, 2 runs (7 atoms, 5×5×5 k-mesh, spin-polarised): 2.3 to 4.2 min each on 16 vCPUs (Intel Xeon).", "Together these used 30 vCPU-hours."]}}